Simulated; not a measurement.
{"formula": "Sr2Mn3Sb2O2", "space_group": "I4/mmm", "property": "altermagnetism and spin splitting", "method": {"name": "r²SCAN", "program": "dft", "known_error": "Its classing of a given order agreed with a second analysis for all 137 antiferromagnets in our tests, so it is as sure as the calculated order and structure."}, "notes": ["These values belong to the calculated collinear order, which may well not be the real one, and another order would have others.", "The values leave out spin–orbit coupling.", "The remaining notes are on the crystal's structure and ground state.", "r²SCAN can give a metal moments that are too large, or that the real one lacks, and can choose the wrong order.", "r²SCAN's large moments on Mn made several metals' volumes over 5% too large in our tests."], "caution": "The crystal's structure or ground state is in some doubt; see the notes after the results.", "values": {"is_altermagnet": false, "largest_spin_moment_within_a_sphere_μB": 4.02}, "measured": ["Measured: ordered moment 4.2 μB (for Mn, neutron powder diffraction)."], "structure": {"cell": {"a": 4.228, "c": 20.055}, "sites": [["Sr", "4e", 0, 0, 0.4199], ["Mn", "2a", 0, 0, 0], ["Mn", "4d", 0, 0.5, 0.25], ["Sb", "4e", 0, 0, 0.1648], ["O", "4c", 0, 0.5, 0]], "relaxed_in": "r²SCAN", "starting_structure": "a calculated one from the Materials Project"}, "ground_state": {"method": "r²SCAN", "program": "dft", "energy_above_hull_meV_per_atom": 0, "magnetic_order": "antiferromagnetic"}, "notes_on_the_results": {"notes": ["In the calculated order, spins are opposed in all of the Mn2–Mn2 pairs at 2.99 Å and in none of the Mn1–Mn1 pairs at 4.23 Å. An element's sites are numbered as they come in the structure. The real crystal's pattern can be another.", "It isn't an altermagnet, since a translation takes one spin's atoms to the other's, which makes the two spins' bands the same at every k-point. None of the orders that were searched is one.", "The remaining notes are on the crystal's structure and ground state.", "In its magnetic order, a distortion strains the crystal by up to 0.3% and shifts atoms by up to 0.01 Å, which is averaged out in the structure that is given."]}}